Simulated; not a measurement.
{"title": "On SnF₄(001), one Sn atom takes 3 CH₃ in exchange for the surface's halide", "sort": "ligand exchange", "process": "A model of a step in thermal atomic layer etching. Materials and reagents are varied systematically, so this pair needn't be a known or workable etch.", "surface": "SnF₄(001). The reacting atom is one of the top Sn atoms, chosen for its low coordination. It starts with 6 F as neighbours, of which 2 F are terminal.", "notation": "Each energy is that of its equation's right side less the left, so it's negative where energy is released. What isn't in square brackets is a gas.", "series": [{"series": "On fluorides and fluorinated surfaces, a metal atom takes 3 CH₃ in exchange for the surface's halide", "what_changes": "the surface", "here": "SnF₄(001)"}, {"series": "On SnF₄(001), one Sn atom takes 3 of an anionic ligand in exchange for the surface's halide", "what_changes": "the ligand", "here": "CH₃"}, {"series": "On SnF₄(001), one Sn atom takes one CH₃ after another", "what_changes": "their number", "here": 3}], "method": {"slab": "The slab was cut from the crystal, at r²SCAN+rVV10's lattice, as a stoichiometric and nonpolar one whose ending the learned potential PET-MAD chose. Both its sides were relaxed in r²SCAN+rVV10 before its lowest atoms were held. For this record DFT relaxed all but the 40 held atoms of the slab's 150 (Sn₃₀F₁₂₀), in a periodic cell of 12.84 by 12.84 Å at 90° (1.65 nm²) that is 30 Å high.", "dft": "Plane-wave PAW DFT in our DFT code, with a cutoff of 570 eV (around which the plane waves fade out), the Γ point alone, Gaussian smearing of 0.02 eV and a dipole correction. Each gas is one molecule in a box, at the same cutoff. Structures were converged on r²SCAN+rVV10's own forces, to 0.03 eV/Å unless a doubt says otherwise, by our optimiser, in which a learned potential only chooses the next point. Each energy is then a single point with a search for lower electronic states, magnetic ones included. The values in HSE06-D3(BJ), rev-vdW-DF2, RPBE and ωB97M-V are such single points on r²SCAN+rVV10's structures, and not those methods' own minima or saddles. RPBE has no dispersion term, so can put a state that dispersion binds, as it does a large adsorbed molecule, far too high.", "search": "Each changed surface was searched with the potential PET-MAD-S 1.6, learned from r²SCAN without spin, with D3(BJ) added, in 432 to 480 relaxations from random starts, short hot dynamics, ligands placed anew and hops of anions. Only forms in which every ligand is whole and bonded to the reacting atom, and no other metal atom has moved by over 1.6 Å, were counted. Those counts include a deeper search, from new starts and with more moves of anions, for the surface with 2 CH₃ on its Sn atom and 2 F fewer, the surface with 3 CH₃ on its Sn atom and 3 F fewer and the surface without its Sn atom and 4 F. The vacancy was also searched without the limit on moves, which gained 0.1 eV at most. More starts were then made from these states' forms and their relatives' (with other ligands, or more or fewer, on this slab or a like one), and most were first relaxed and ranked with a second learned potential. Such a start led DFT to the given form of [the surface with 2 CH₃ on its Sn atom and 2 F fewer]. This record's counts and times leave out that ranking, and the starts that weren't kept. Molecules' shapes and spins were searched with the learned potential OrbMol-v2. DFT relaxed the lowest one or few of each, and its own lowest is given. A lower form may exist.", "crystal": "The bulk crystal is SnF₄ in the space group I4/mmm, relaxed in r²SCAN+rVV10, with a 6×6×7 mesh of k-points."}, "known_errors": ["This sort missed our check against the temperatures at which chlorosilanes and TiCl₄ begin to etch fluoride powders, which tests only an order. Over 17 cases, the energy of an atom's whole removal from one flat face in r²SCAN+rVV10 put 28 of 38 like pairs (74%) in the measured order, where the mark was 75% and chance gives 50%. Those cases rest on seven slabs, and no other ligand or sort of surface was tested.", "A search with twice the effort and another seed led DFT to a form of one of the changed surfaces over 0.1 eV lower in 11 of 46 repeated cases (by up to 1.33 eV). Those repeats were made without any deeper search. On halides, slabs with 1.5 to 2.1 times the atoms changed 12 cases' energies by 0.076 eV on average (2.1% of their mean size), and by at most 0.22. VASP, on the same structures and where it found the same total moments, changed 26 cases' energies by 0.035 eV on average (1.3% of their mean size), and by at most 0.18. A finer k-mesh changed 24 cases' energies by 0.007 eV on average (0.2% of their mean size), and by at most 0.08.", "With two or more ligands on the atom, one search alone can miss a far lower form. ", "Molecules and crystals passed our check of the changes between like cases, against measured or tabulated enthalpies, which include the vibrations that these energies lack. r²SCAN+rVV10's mean errors, with their shares of the enthalpies' mean size, were 0.17 eV (5%) for 19 sublimations of halides, 0.10 eV (9%) for 13 gaseous dimers and adducts, 0.31 eV (33%) for 9 gas reactions that each exchange two to four F for Cl (half of it from InF₃ alone) and 0.33 eV (35%) for 4 reactions that form gaseous acetylacetonates. In the first two groups its values mostly lie above the enthalpies. On r²SCAN+rVV10's structures the four shares were 4, 8, 50 and 52% in HSE06-D3(BJ); 11, 10, 39 and 46% in rev-vdW-DF2; 43, 42, 41 and 53% in RPBE; 4, 5, 35 and 24% in ωB97M-V.", "Energies are electronic ones, extrapolated to no smearing, with no zero-point, thermal or entropy terms and no spin–orbit coupling. They hold for this slab and coverage, and the slab's size wasn't varied for this case.", "These are differences between minima. No barrier was calculated, nor any decomposition of the ligands, and each gas is the one written molecule, though some would condense or form larger ones."], "values": [{"quantity": "energy to take up the last ligand from its acid", "definition": "[the surface with 2 CH₃ on its Sn atom and 2 F fewer] + CH₄ → [the surface with 3 CH₃ on its Sn atom and 3 F fewer] + HF", "eV": {"r²SCAN+rVV10": 2.72, "HSE06-D3(BJ)": 2.5, "rev-vdW-DF2": 2.13, "RPBE": 1.44, "ωB97M-V": 2.53}, "agreement": "The 4 methods with dispersion agree on the sign, and span 0.59 eV, or 22% of r²SCAN+rVV10's value. RPBE, without dispersion, has the same sign as r²SCAN+rVV10."}, {"quantity": "energy for the atom to leave with its ligands", "definition": "[the surface with 3 CH₃ on its Sn atom and 3 F fewer] → [the surface without its Sn atom and 4 F] + SnF(CH₃)₃", "eV": {"r²SCAN+rVV10": 2.54, "HSE06-D3(BJ)": 2.38, "rev-vdW-DF2": 2.13, "RPBE": 1.03, "ωB97M-V": 2.47}, "agreement": "The 4 methods with dispersion agree on the sign, and span 0.41 eV, or 16% of r²SCAN+rVV10's value. RPBE, without dispersion, has the same sign as r²SCAN+rVV10."}, {"quantity": "energy for the atom to leave as its plain halide", "definition": "[the starting surface] → [the surface without its Sn atom and 4 F] + SnF₄", "eV": {"r²SCAN+rVV10": 4.56, "HSE06-D3(BJ)": 4.04, "rev-vdW-DF2": 3.28, "RPBE": 1.47, "ωB97M-V": 4.3}, "agreement": "The 4 methods with dispersion agree on the sign, and span 1.28 eV, or 28% of r²SCAN+rVV10's value. RPBE, without dispersion, has the same sign as r²SCAN+rVV10."}, {"quantity": "energy of the whole removal from this site", "definition": "[the starting surface] + 3 CH₄ → [the surface without its Sn atom and 4 F] + SnF(CH₃)₃ + 3 HF", "eV": {"r²SCAN+rVV10": 6.72, "HSE06-D3(BJ)": 5.73, "rev-vdW-DF2": 5.19, "RPBE": 3.48, "ωB97M-V": 6.14}, "agreement": "The 4 methods with dispersion agree on the sign, and span 1.53 eV, or 23% of r²SCAN+rVV10's value. RPBE, without dispersion, has the same sign as r²SCAN+rVV10."}, {"quantity": "energy of the whole removal from the bulk crystal", "definition": "[one Sn atom's share of the bulk crystal] + 3 CH₄ → SnF(CH₃)₃ + 3 HF", "eV": {"r²SCAN+rVV10": 4.28, "HSE06-D3(BJ)": 3.43, "rev-vdW-DF2": 3.38, "RPBE": 2.31, "ωB97M-V": 3.8}, "agreement": "The 4 methods with dispersion agree on the sign, and span 0.90 eV, or 21% of r²SCAN+rVV10's value. RPBE, without dispersion, has the same sign as r²SCAN+rVV10."}, {"quantity": "energy to take up the last ligand from another reagent", "definition": "[the surface with 2 CH₃ on its Sn atom and 2 F fewer] + Al(CH₃)₃ → [the surface with 3 CH₃ on its Sn atom and 3 F fewer] + AlF(CH₃)₂", "eV": {"r²SCAN+rVV10": 0.55, "HSE06-D3(BJ)": 0.46, "rev-vdW-DF2": 0.03, "RPBE": -0.62, "ωB97M-V": 0.41}, "agreement": "The 4 methods with dispersion agree on the sign, and span 0.52 eV, or 95% of r²SCAN+rVV10's value. RPBE, without dispersion, has the opposite sign to r²SCAN+rVV10."}, {"quantity": "energy of the whole removal from this site by that reagent", "definition": "[the starting surface] + 3 Al(CH₃)₃ → [the surface without its Sn atom and 4 F] + SnF(CH₃)₃ + 3 AlF(CH₃)₂", "eV": {"r²SCAN+rVV10": 0.2, "HSE06-D3(BJ)": -0.39, "rev-vdW-DF2": -1.12, "RPBE": -2.7, "ωB97M-V": -0.21}, "agreement": "The 4 methods with dispersion disagree on the sign, and span 1.32 eV, at least twice the size of r²SCAN+rVV10's value. RPBE, without dispersion, has the opposite sign to r²SCAN+rVV10."}], "notes": ["In the search for the surface with 2 CH₃ on its Sn atom and 2 F fewer, the learned potential met a form 1.40 eV below the given one, in which a ligand broke up or bonded to another atom than a metal's, and which DFT didn't calculate. That form was passed over, so the state may be metastable.", "With 2 CH₃, 1 CH₃ lies under the surface, and no way there was calculated. So that state's energy isn't that of binding on top.", "In the search for the surface with 3 CH₃ on its Sn atom and 3 F fewer, the learned potential met a form 3.34 eV below its own lowest, in which a ligand broke up or bonded to another atom than a metal's, and which DFT didn't calculate (DFT met a form 0.91 eV lower in which a ligand was no longer bonded to the reacting atom). That form was passed over, so the state may be metastable.", "With 3 CH₃, the Sn atom has moved 3.0 Å from its site, and is already partly removed."], "states": {"about": "All of these are r²SCAN+rVV10's, unless a key names another method. An atom's number is its place in the cell, and a bonded neighbour is any atom within about 1.3 times the sum of the covalent radii. A slab's gap and edges are those of the whole thin slab at its k-points, surface states and underside included, so they aren't the material's own. Where a molecule has no bound empty level, its LUMO is a state of its box. The dipole is the whole cell's, and is positive where its positive end is on top. Numbers differ from state to state. Positions are those of the reacting atom, its ligands and their bonded neighbours, or of the atoms around a vacancy, with the vacuum along +z.", "each": [{"state": "the starting surface", "formula": "Sn₃₀F₁₂₀", "bonded_neighbours_Å": {"Sn13": "F79 1.87, F80 1.89, F78 2.03, F83 2.03, F117 2.03, F92 2.03"}, "bonds_that_tie_it_to_the_surface_Å": {"Sn13": [2.03, 2.03, 2.03, 2.03]}, "bader_charges_e": {"Sn13": 2.87}, "gap_eV": {"r²SCAN+rVV10": 4.47, "HSE06-D3(BJ)": 5.94}, "band_edges_from_the_vacuum_eV": {"r²SCAN+rVV10": {"highest_filled": -11.32, "lowest_empty": -6.85}, "HSE06-D3(BJ)": {"highest_filled": -12.55, "lowest_empty": -6.61}}, "dipole_e_Å": 0.0, "positions_Å": "Sn13 6.42 0.00 15.54; F78 7.06 1.93 15.56; F79 6.42 0.00 17.41; F80 6.42 0.00 13.65; F83 8.35 -0.64 15.56; F92 5.78 -1.93 15.56; F117 4.49 0.64 15.56"}, {"state": "the surface with 2 CH₃ on its Sn atom and 2 F fewer", "formula": "Sn₃₀C₂H₆F₁₁₈", "other_starts_relaxed_by_dft_lie_higher_by_eV": [0.69, 0.69, 0.88, 0.88], "bonded_neighbours_Å": {"Sn13": "C149 2.06, C153 2.09, F78 2.18, F81 2.18, F115 2.20, F90 2.20"}, "bonds_that_tie_it_to_the_surface_Å": {"Sn13": [2.18, 2.18, 2.2, 2.2]}, "ligands'_bonds_to_metal_atoms_Å": ["CH₃: C149–Sn13 2.06", "CH₃: C153–Sn13 2.09"], "rise_from_its_starting_place_Å": 0.68, "bader_charges_e": {"Sn13": 2.12, "C149": -0.39, "C153": -0.39, "sum over the ligands": -0.37}, "gap_eV": {"r²SCAN+rVV10": 3.05, "HSE06-D3(BJ)": 3.92}, "dipole_e_Å": 0.34}, {"state": "the surface with 3 CH₃ on its Sn atom and 3 F fewer", "formula": "Sn₃₀C₃H₉F₁₁₇", "bonded_neighbours_Å": {"Sn13": "C156 2.12, C148 2.12, C152 2.12, F78 2.20"}, "bonds_that_tie_it_to_the_surface_Å": {"Sn13": [2.2]}, "ligands'_bonds_to_metal_atoms_Å": ["CH₃: C148–Sn13 2.12", "CH₃: C152–Sn13 2.12", "CH₃: C156–Sn13 2.12"], "rise_from_its_starting_place_Å": 2.63, "bader_charges_e": {"Sn13": 1.75, "C148": -0.42, "C152": -0.42, "C156": -0.4, "sum over the ligands": -0.83}, "gap_eV": {"r²SCAN+rVV10": 1.75, "HSE06-D3(BJ)": 2.54}, "band_edges_from_the_vacuum_eV": {"r²SCAN+rVV10": {"highest_filled": -7.67, "lowest_empty": -5.92}, "HSE06-D3(BJ)": {"highest_filled": -8.22, "lowest_empty": -5.67}}, "dipole_e_Å": 0.88, "positions_Å": "Sn13 6.85 1.36 18.17; F78 7.09 2.09 16.11; C148 8.89 1.59 18.74; H149 8.93 1.46 19.83; H150 9.49 0.81 18.28; H151 9.27 2.58 18.49; C152 5.37 2.77 18.73; H153 5.23 2.69 19.81; H154 5.67 3.79 18.49; H155 4.42 2.52 18.25; C156 6.19 -0.64 18.26; H157 6.12 -0.88 19.33; H158 5.21 -0.74 17.81; H159 6.91 -1.30 17.79"}, {"state": "CH₄", "formula": "CH₄", "bonded_neighbours_Å": {"H1": "C2 1.09"}, "bader_charges_e": {"H1": -0.01, "C2": 0.02}}, {"state": "HF", "formula": "HF", "bonded_neighbours_Å": {"H1": "F2 0.92"}, "bader_charges_e": {"H1": 0.72, "F2": -0.72}}, {"state": "the surface without its Sn atom and 4 F", "formula": "Sn₂₉F₁₁₆", "other_starts_relaxed_by_dft_lie_higher_by_eV": [0.0, 0.07, 0.16], "bonded_neighbours_Å": {"F82": "Sn4 1.90", "F78": "Sn21 1.90", "F77": "Sn10 1.86", "F79": "Sn20 1.90", "Sn21": "F113 1.88, F78 1.90, F114 1.92, F123 2.08, F112 2.10, F143 2.13", "Sn15": "F92 1.86, F93 1.88, F102 2.00, F124 2.01, F91 2.04", "Sn10": "F77 1.86, F70 1.88, F67 2.00, F68 2.01, F69 2.04", "Sn20": "F105 1.89, F79 1.90, F111 2.02, F75 2.03, F99 2.04, F110 2.04"}, "gap_eV": {"r²SCAN+rVV10": 3.42, "HSE06-D3(BJ)": 4.88}, "dipole_e_Å": 0.05, "positions_Å": "Sn10 7.72 16.62 15.20; Sn15 5.11 9.08 15.18; Sn20 5.14 15.41 11.73; Sn21 2.71 14.12 15.61; F77 7.22 15.30 16.40; F78 4.50 13.52 15.63; F79 5.30 15.49 13.62; F82 8.34 12.18 15.63"}, {"state": "SnF(CH₃)₃", "formula": "SnC₃H₉F", "bonded_neighbours_Å": {"Sn1": "F2 1.95, C3 2.14, C7 2.14, C11 2.14"}, "bader_charges_e": {"Sn1": 1.84, "F2": -0.76, "C3": -0.4, "C7": -0.4, "C11": -0.4}, "homo_lumo_gap_eV": {"r²SCAN+rVV10": 6.5, "HSE06-D3(BJ)": 6.87}, "positions_Å": "Sn1 8.96 7.91 8.30; F2 8.92 6.03 8.79; C3 8.83 8.90 10.19; H4 9.68 8.62 10.82; H5 8.82 9.99 10.07; H6 7.91 8.60 10.69; C7 7.25 8.13 7.04; H8 7.16 9.16 6.69; H9 7.35 7.47 6.19; H10 6.36 7.87 7.60; C11 10.85 8.11 7.31; H12 11.65 7.81 7.99; H13 10.87 7.47 6.43; H14 11.02 9.14 7.01"}, {"state": "SnF₄", "formula": "SnF₄", "bonded_neighbours_Å": {"Sn1": "F5 1.88, F4 1.88, F2 1.88, F3 1.88"}, "bader_charges_e": {"Sn1": 2.72, "F5": -0.68}}, {"state": "Al(CH₃)₃", "formula": "AlC₃H₉", "bonded_neighbours_Å": {"Al1": "C2 1.95, C10 1.95, C6 1.95"}, "bader_charges_e": {"Al1": 2.35, "C10": -0.75}}, {"state": "AlF(CH₃)₂", "formula": "AlC₂H₆F", "bonded_neighbours_Å": {"Al1": "F2 1.66, C3 1.94, C7 1.94"}, "bader_charges_e": {"Al1": 2.41, "F2": -0.89, "C7": -0.77}}]}, "run_times": ["r²SCAN+rVV10 relaxation in our DFT code, with the learned potential PET-MAD choosing the steps, 19 runs (145 to 159 atoms): 55 to 433 s each on 16 vCPUs (AMD EPYC, AMD EPYC 9755, Intel Xeon).", "r²SCAN+rVV10 single point in our DFT code, with a search for lower electronic states, 19 runs (145 to 159 atoms): 74 to 305 s each on 16 vCPUs (AMD EPYC, AMD EPYC 9755, Intel Xeon).", "search for low forms with the learned potential PET-MAD and D3(BJ), 9 runs (145 to 159 atoms): 1,946 to 8,498 s each on 16 vCPUs (AMD EPYC, Intel Xeon).", "search for low forms with the learned potential PET-MAD and D3(BJ) (150 atoms): 3,029 s on 32 vCPUs (AMD EPYC).", "rev-vdW-DF2 single point in our DFT code, with a search for lower electronic states, 5 runs (145 to 159 atoms): 54 to 290 s each on 16 vCPUs (AMD EPYC, AMD EPYC 9755, Intel Xeon).", "RPBE single point in our DFT code, with a search for lower electronic states, 5 runs (145 to 159 atoms): 41 to 175 s each on 16 vCPUs (AMD EPYC, AMD EPYC 9755, Intel Xeon).", "HSE06-D3(BJ) single point in our DFT code, with a search for lower electronic states, 2 runs (145 to 150 atoms): 19 to 20 s each on one H200.", "ωB97M-V single point in our DFT code, with a search for lower electronic states, 2 runs (145 to 150 atoms): 34 to 40 s each on one H200.", "HSE06-D3(BJ) single point in our DFT code, with a search for lower electronic states (156 atoms): 22 s on one H100.", "ωB97M-V single point in our DFT code, with a search for lower electronic states (156 atoms): 60 s on one H100.", "HSE06-D3(BJ) single point in our DFT code, with a search for lower electronic states, 2 runs (145 to 159 atoms): 587 to 733 s each on 16 vCPUs (Intel Xeon, Intel Xeon 6975P-C).", "ωB97M-V single point in our DFT code, with a search for lower electronic states, 2 runs (145 to 159 atoms): 1,337 to 3,166 s each on 16 vCPUs (AMD EPYC, Intel Xeon).", "search for a molecule's low forms with the learned potential OrbMol-v2, 6 runs (2 to 14 atoms): 12 to 22 s each on 8 vCPUs (AMD EPYC, Intel Xeon).", "r²SCAN+rVV10 relaxation of a molecule in our DFT code, with the learned potential OrbMol-v2 choosing the steps, 6 runs (2 to 14 atoms): 12 to 69 s each on 16 vCPUs (AMD EPYC, Intel Xeon).", "r²SCAN+rVV10 single point of a molecule in our DFT code, with a search for lower electronic states, 6 runs (2 to 14 atoms): 32 to 160 s each on 8 vCPUs (AMD EPYC, Intel Xeon).", "rev-vdW-DF2 single point of a molecule in our DFT code, with a search for lower electronic states, 6 runs (2 to 14 atoms): 18 to 119 s each on 8 vCPUs (AMD EPYC, Intel Xeon).", "RPBE single point of a molecule in our DFT code, with a search for lower electronic states, 6 runs (2 to 14 atoms): 9 to 65 s each on 8 vCPUs (AMD EPYC, Intel Xeon).", "HSE06-D3(BJ) single point of a molecule in our DFT code, with a search for lower electronic states, 4 runs (2 to 13 atoms): 19 to 41 s each on 8 vCPUs (AMD EPYC).", "ωB97M-V single point of a molecule in our DFT code, with a search for lower electronic states, 2 runs (2 to 5 atoms): 66 to 72 s each on 8 vCPUs (AMD EPYC).", "HSE06-D3(BJ) single point of a molecule in our DFT code, with a search for lower electronic states (14 atoms): 43 s on 16 vCPUs (Intel Xeon).", "ωB97M-V single point of a molecule in our DFT code, with a search for lower electronic states (14 atoms): 141 s on 16 vCPUs (AMD EPYC).", "HSE06-D3(BJ) single point of a molecule in our DFT code, with a search for lower electronic states (5 atoms): 10 s on one H200.", "ωB97M-V single point of a molecule in our DFT code, with a search for lower electronic states, 3 runs (5 to 13 atoms): 13 to 19 s each on one H200.", "a run of our DFT code that needed more memory, 2 runs (10 to 13 atoms): 31 to 49 s each on 8 vCPUs (AMD EPYC).", "r²SCAN+rVV10 single point of the bulk crystal in our DFT code, with a search for lower electronic states (5 atoms): 7 s on 16 vCPUs (AMD EPYC).", "rev-vdW-DF2 single point of the bulk crystal in our DFT code, with a search for lower electronic states (5 atoms): 5 s on 16 vCPUs (AMD EPYC).", "RPBE single point of the bulk crystal in our DFT code, with a search for lower electronic states (5 atoms): 6 s on 16 vCPUs (AMD EPYC).", "HSE06-D3(BJ) single point of the bulk crystal in our DFT code, with a search for lower electronic states (5 atoms): 16 s on one H200.", "ωB97M-V single point of the bulk crystal in our DFT code, with a search for lower electronic states (5 atoms): 18 s on one H100."]}